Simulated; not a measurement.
{"material": "amorphous SiO₂/largely crystalline HfO₂ with an oxide layer of Gd", "family": "dipole layers between amorphous silica and largely crystalline hafnia", "design": {"dopant": "Gd", "codopant": null, "share": 50}, "added_cations_1e14_per_cm2": {"Gd": 7.26}, "method": "Learned potentials made this structure. NEP89 quenched the two films, and PET-MAD relaxed them, and then, with every mass set to 25 u, melted the middle of the stack at 5000 K, held it at 3200 K for 4.5 ps, cooled it to 1400 K in 9 ps and then to 100 K, and relaxed it. r²SCAN in VASP at 420 eV (PAW, Γ point, dipole correction) then relaxed it for up to 12 steps, towards 0.12 eV/Å. Atoms tagged 0 stayed where the potentials put them, and those tagged 2 moved as one body. A threshold shift is the vacuum step of a blank, which is the same stack with a layer of HfO₂, less this stack's. The learned potential is poor for open 4f shells, so it melted Y in place of Gd, and only the DFT relaxation tells the two apart. There Gd is trivalent, with its 4f electrons held in the core, so their levels are left out of the gap. Our DFT code has no PAW file of Eu, Gd or Yb with 4f in the core, so VASP calculated these cells. The undoped ones are our DFT code's.", "check_against_measurements": "This method missed its check: for six elements, differences between mean shifts were 0.32 V off, where 0.25 was allowed and predicting no change gives 0.44. That supports a large change's direction, and not its size. The other quantities are unchecked. Measured with Gd alone, in other stacks: about −0.35 V from a cap of unknown dose, though +0.11 V without the gate's silicon overlayer (Caraveo-Frescas et al., Applied Physics Letters, 2012).", "limits": "There is no silicon channel, gate metal or fixed charge, and the layer was put at the interface by hand. The potentials have no explicit long-range electrostatics. PET-MAD's energies favour large dipoles more than r²SCAN's do, so it probably exaggerates differences between layers. The slab's free faces can set its gap. The melt's height is fixed by an assumed volume for each oxide, which the added thickness mostly repeats.", "note": "This is one small glass. Its step scatters from glass to glass by 0.6 to 1.2 V, depending on the layer, so only the mean of many is a prediction. A state's shares are of its weight inside VASP's PAW spheres, and another division would give other shares.", "zero_of_the_shifts": "The blank only adds HfO₂ to HfO₂, which should shift nothing, yet its vacuum step lies 0.26 ± 0.05 V from that of the stack with no layer, for an unknown cause. So the zero of these shifts is unsure by about that much, and those from the blank were mostly more negative than the measured ones.", "threshold_shift_of_all_cells_V": {"mean": -0.396, "standard_error": 0.07, "cells": 127, "mean_from_the_stack_with_no_layer": -0.132}, "r2SCAN": {"vacuum_step_hafnia_less_silica_eV": -0.55, "slab_gap_eV": 3.321, "highest_filled_state_shares": {"O": 0.92, "Si": 0.0, "Hf": 0.03, "Gd": 0.05}, "lowest_empty_state_shares": {"O": 0.52, "Si": 0.34, "Hf": 0.01, "Gd": 0.13}, "threshold_shift_V": -1.449, "largest_force_left_eV_per_angstrom": 0.337, "dopants": {"Gd": {"effective_coordination_number": 5.19, "oxygen_bond_angstrom": 2.272, "share_of_its_oxygens_on_Si": 0.47, "share_of_its_oxygens_on_Hf": 0.6}}, "Si_O_Si_bridges": 42, "oxygens_on_one_Si": 12, "O_O_bonds": 0}, "HSE06_on_that_structure": {"slab_gap_eV": 4.331}, "structure_from_the_learned_potentials": {"cell_angstrom": [10.5, 10.5, 29.0], "elements": "O O O O Si O O Si O O O Si O O Si O O Si O O O O O O O O O O Si O Si O Si O O Si O Si O O O O Si O Si O O Si O O Si Si Si O O Si O O O O O Si Si O Si Si O Si Si Si O O O O O O O O O O O Hf Hf O Hf Hf O O O O O O O O O O O O O Hf O Hf O Hf O O O Hf O O O O Hf O O O O O Hf O Hf O Hf Hf Hf Hf Hf Hf Hf Hf O O O Hf Hf O O Hf O O O Hf O Hf Gd O O O O Gd Gd O O Gd O Gd Gd O Gd O O Gd O O", "tags": "10111101010011110011001101001001100010001001010101010111000000010100100111211111222121211122212122222212121112221111221211211111212212222222111211111111111111111111", "positions_angstrom": [[1.247, 1.911, 9.839], [8.316, 8.392, 5.355], [8.117, 3.135, 12.303], [1.756, 0.265, 11.947], [1.383, 1.811, 11.477], [10.421, 4.672, 12.136], [6.318, 6.711, 5.177], [6.437, 2.171, 16.12], [1.421, 1.264, 5.43], [6.441, 10.491, 10.466], [6.534, 1.057, 5.856], [5.37, 5.598, 5.868], [4.077, 5.977, 9.978], [3.07, 7.557, 8.562], [7.64, 9.555, 11.148], [10.336, 2.088, 11.954], [9.181, 1.003, 5.497], [1.27, 0.757, 8.728], [7.299, 7.991, 11.579], [9.547, 7.21, 12.492], [0.269, 9.429, 5.631], [5.67, 9.144, 5.663], [5.577, 4.083, 13.337], [5.129, 8.486, 9.768], [2.613, 5.385, 7.472], [7.462, 5.556, 12.098], [7.86, 4.992, 8.033], [8.038, 2.604, 7.213], [6.754, 4.101, 12.152], [3.978, 0.631, 5.631], [2.709, 4.539, 6.087], [8.976, 6.229, 9.982], [3.773, 7.678, 10.004], [3.137, 3.019, 6.384], [5.168, 0.045, 7.929], [8.206, 8.943, 8.256], [1.385, 9.85, 9.546], [0.126, 0.5, 6.014], [1.202, 4.577, 5.495], [2.591, 0.856, 7.801], [2.499, 2.814, 11.924], [9.595, 8.329, 7.677], [6.825, 8.054, 5.938], [5.855, 3.765, 10.881], [2.78, 1.459, 6.3], [3.799, 0.124, 10.26], [8.992, 4.563, 5.693], [8.398, 6.726, 11.461], [10.44, 6.802, 5.703], [5.323, 3.325, 16.126], [10.389, 5.257, 6.176], [2.438, 9.878, 10.784], [3.793, 6.082, 8.312], [8.306, 10.227, 12.452], [9.382, 3.674, 9.9], [5.176, 9.783, 15.551], [3.939, 5.173, 5.2], [8.042, 10.459, 7.69], [7.034, 8.044, 7.567], [0.086, 0.824, 7.626], [4.993, 6.322, 7.269], [9.786, 8.22, 6.062], [7.77, 4.099, 6.683], [8.514, 9.173, 9.812], [9.235, 4.966, 8.902], [5.171, 10.119, 9.526], [6.305, 4.276, 6.025], [5.329, 0.082, 6.306], [9.564, 3.504, 11.522], [7.97, 1.132, 6.578], [10.423, 5.112, 7.81], [2.835, 8.316, 11.164], [10.306, 4.951, 17.825], [9.878, 3.621, 20.171], [5.74, 7.107, 23.769], [4.623, 7.119, 20.182], [1.924, 0.436, 17.002], [9.926, 2.01, 17.871], [4.708, 0.018, 20.13], [2.435, 5.674, 18.961], [8.502, 1.856, 22.007], [1.782, 8.853, 23.396], [4.369, 0.104, 22.296], [8.486, 7.095, 15.793], [9.616, 3.606, 22.296], [3.589, 3.81, 18.365], [5.781, 5.351, 21.813], [3.046, 5.297, 13.45], [5.221, 6.219, 15.426], [2.561, 8.687, 19.044], [8.182, 7.102, 23.822], [2.93, 0.104, 23.82], [3.254, 5.354, 22.008], [4.481, 3.73, 20.176], [0.489, 7.106, 23.768], [1.69, 3.214, 18.816], [5.74, 3.603, 23.771], [0.532, 8.852, 21.81], [2.93, 3.603, 23.823], [1.782, 5.353, 23.395], [8.181, 0.103, 23.82], [7.034, 8.853, 23.397], [10.212, 8.906, 17.897], [1.783, 1.852, 23.396], [7.356, 5.554, 17.932], [0.531, 5.354, 21.809], [9.798, 0.106, 20.085], [0.648, 9.027, 19.657], [7.287, 7.107, 20.146], [3.253, 1.855, 22.007], [8.504, 8.853, 22.006], [8.502, 5.355, 22.006], [6.661, 6.904, 16.549], [4.366, 1.88, 18.33], [6.459, 8.765, 15.497], [10.451, 7.079, 19.996], [8.181, 3.605, 23.823], [5.78, 1.846, 21.814], [3.607, 7.188, 18.183], [0.53, 1.845, 21.812], [0.65, 5.235, 19.662], [5.682, 7.874, 18.022], [7.033, 1.852, 23.398], [6.203, 8.687, 19.812], [3.242, 0.149, 18.403], [6.121, 5.481, 19.691], [0.421, 1.837, 19.663], [4.305, 4.631, 14.949], [4.368, 3.605, 22.3], [5.987, 1.665, 19.583], [2.93, 7.103, 23.821], [5.781, 8.852, 21.813], [6.988, 3.534, 19.761], [9.619, 0.105, 22.294], [7.033, 5.354, 23.398], [3.253, 8.854, 22.006], [0.49, 3.606, 23.765], [4.368, 7.106, 22.297], [5.74, 0.105, 23.769], [0.489, 0.104, 23.768], [7.002, 1.901, 17.669], [0.835, 3.525, 16.392], [4.78, 5.415, 18.07], [9.619, 7.104, 22.294], [0.025, 6.95, 16.642], [2.807, 3.99, 16.34], [5.845, 0.784, 15.531], [7.141, 10.412, 19.239], [0.334, 2.337, 14.997], [8.7, 8.597, 14.174], [8.401, 3.693, 18.144], [2.338, 7.403, 16.653], [0.446, 8.054, 14.704], [9.077, 1.576, 14.043], [9.017, 10.377, 15.39], [8.817, 0.114, 17.555], [0.84, 6.091, 13.458], [0.43, 5.151, 15.319], [2.18, 9.344, 15.553], [7.799, 2.665, 15.411], [4.019, 9.59, 14.454], [3.929, 4.293, 11.688], [4.27, 9.607, 16.952], [1.8, 0.41, 19.813]]}, "structure_after_r2SCAN": {"cell_angstrom": [10.5, 10.5, 29.0], "elements": "O O O O Si O O Si O O O Si O O Si O O Si O O O O O O O O O O Si O Si O Si O O Si O Si O O O O Si O Si O O Si O O Si Si Si O O Si O O O O O Si Si O Si Si O Si Si Si O O O O O O O O O O O Hf Hf O Hf Hf O O O O O O O O O O O O O Hf O Hf O Hf O O O Hf O O O O Hf O O O O O Hf O Hf O Hf Hf Hf Hf Hf Hf Hf Hf O O O Hf Hf O O Hf O O O Hf O Hf Gd O O O O Gd Gd O O Gd O Gd Gd O Gd O O Gd O O", "tags": "10111101010011110011001101001001100010001001010101010111000000010100100111211111222121211122212122222212121112221111221211211111212212222222111211111111111111111111", "positions_angstrom": [[1.336, 1.882, 9.867], [8.316, 8.392, 5.355], [8.238, 3.217, 12.189], [1.72, 0.161, 11.956], [1.433, 1.741, 11.516], [10.626, 4.667, 11.913], [6.318, 6.711, 5.177], [6.59, 2.24, 15.814], [1.421, 1.264, 5.43], [6.428, 10.506, 10.432], [6.534, 1.057, 5.856], [5.37, 5.598, 5.868], [4.092, 5.948, 9.959], [3.099, 7.564, 8.572], [7.651, 9.613, 11.114], [10.382, 2.073, 11.887], [9.181, 1.003, 5.497], [1.27, 0.757, 8.728], [7.356, 8.056, 11.595], [9.636, 7.187, 12.333], [0.269, 9.429, 5.631], [5.67, 9.144, 5.663], [5.677, 3.947, 13.141], [5.154, 8.461, 9.789], [2.613, 5.385, 7.472], [7.45, 5.601, 11.998], [7.86, 4.992, 8.033], [8.038, 2.604, 7.213], [6.85, 4.101, 11.978], [3.978, 0.631, 5.631], [2.709, 4.539, 6.087], [8.966, 6.243, 9.922], [3.802, 7.648, 10.025], [3.137, 3.019, 6.384], [5.168, 0.045, 7.929], [8.206, 8.943, 8.256], [1.355, 9.83, 9.522], [0.126, 0.5, 6.014], [1.202, 4.577, 5.495], [2.591, 0.856, 7.801], [2.607, 2.631, 12.028], [9.595, 8.329, 7.677], [6.825, 8.054, 5.938], [6.016, 3.736, 10.67], [2.78, 1.459, 6.3], [3.766, 0.055, 10.237], [8.992, 4.563, 5.693], [8.408, 6.762, 11.393], [10.44, 6.802, 5.703], [5.377, 3.286, 15.895], [10.389, 5.257, 6.176], [2.405, 9.814, 10.765], [3.793, 6.082, 8.312], [8.377, 10.352, 12.328], [9.423, 3.638, 9.813], [5.494, 9.946, 15.057], [3.939, 5.173, 5.2], [8.042, 10.459, 7.69], [7.034, 8.044, 7.567], [0.086, 0.824, 7.626], [4.993, 6.322, 7.269], [9.786, 8.22, 6.062], [7.77, 4.099, 6.683], [8.518, 9.182, 9.796], [9.235, 4.966, 8.902], [5.16, 10.095, 9.518], [6.305, 4.276, 6.025], [5.329, 0.082, 6.306], [9.689, 3.511, 11.418], [7.97, 1.132, 6.578], [10.423, 5.112, 7.81], [2.807, 8.253, 11.156], [10.471, 4.974, 17.46], [10.087, 3.663, 19.806], [5.949, 7.155, 23.373], [4.808, 7.146, 19.795], [2.165, 0.489, 16.579], [10.131, 2.039, 17.536], [4.897, 0.033, 19.743], [2.58, 5.731, 18.526], [8.711, 1.903, 21.611], [1.991, 8.9, 22.999], [4.578, 0.152, 21.9], [8.738, 7.224, 15.634], [9.825, 3.654, 21.9], [3.786, 3.845, 17.986], [5.989, 5.398, 21.417], [3.279, 5.314, 13.168], [5.593, 6.188, 15.016], [2.816, 8.761, 18.619], [8.39, 7.15, 23.425], [3.139, 0.151, 23.424], [3.462, 5.402, 21.612], [4.657, 3.862, 19.803], [0.698, 7.153, 23.371], [1.88, 3.282, 18.434], [5.949, 3.651, 23.375], [0.741, 8.9, 21.414], [3.139, 3.651, 23.427], [1.99, 5.401, 22.999], [8.39, 0.151, 23.424], [7.243, 8.9, 23.001], [10.529, 8.992, 17.579], [1.991, 1.899, 23.0], [7.487, 5.633, 17.57], [0.739, 5.402, 21.413], [10.043, 0.158, 19.702], [0.943, 9.108, 19.314], [7.442, 7.15, 19.722], [3.462, 1.902, 21.611], [8.713, 8.9, 21.61], [8.71, 5.402, 21.609], [6.864, 7.025, 16.221], [4.525, 1.944, 18.061], [6.711, 8.85, 15.086], [10.703, 7.134, 19.581], [8.39, 3.653, 23.427], [5.989, 1.893, 21.417], [3.8, 7.188, 17.839], [0.739, 1.892, 21.415], [0.824, 5.273, 19.286], [5.791, 7.998, 17.61], [7.242, 1.899, 23.001], [6.354, 8.722, 19.435], [3.48, 0.198, 17.97], [6.291, 5.496, 19.311], [0.641, 1.906, 19.295], [4.492, 4.684, 14.688], [4.576, 3.652, 21.904], [6.174, 1.667, 19.235], [3.139, 7.151, 23.425], [5.99, 8.899, 21.417], [7.137, 3.554, 19.304], [9.828, 0.152, 21.898], [7.242, 5.401, 23.002], [3.462, 8.901, 21.61], [0.699, 3.653, 23.369], [4.577, 7.153, 21.9], [5.949, 0.152, 23.373], [0.698, 0.152, 23.371], [7.104, 1.789, 17.319], [1.024, 3.61, 16.085], [4.96, 5.454, 17.671], [9.827, 7.152, 21.898], [0.329, 7.042, 16.384], [2.97, 4.081, 16.01], [6.271, 0.924, 14.918], [7.353, 10.441, 19.018], [0.444, 2.444, 14.715], [8.902, 8.68, 13.97], [8.536, 3.729, 17.626], [2.699, 7.522, 16.217], [0.678, 8.14, 14.392], [9.104, 1.66, 13.922], [9.262, 10.446, 15.197], [9.017, 0.106, 17.366], [1.086, 6.211, 13.162], [0.666, 5.238, 14.998], [2.473, 9.455, 15.074], [7.953, 2.981, 15.31], [4.35, 9.729, 13.949], [4.016, 4.104, 11.501], [4.639, 9.96, 16.465], [2.028, 0.486, 19.38]]}, "run_times": ["melt and quench of 2 cells with the learned potential PET-MAD, 64 runs (164 atoms): 2,354 to 4,982 s each on 4 vCPUs (AMD EPYC, Intel Xeon).", "r²SCAN relaxation in VASP, 128 runs (164 atoms): 1,077 to 14,718 s each on 16 vCPUs (AMD EPYC, Intel Xeon).", "HSE06 single point in VASP, 4 runs (164 atoms): 1,086 to 1,858 s each on 16 vCPUs (AMD EPYC)."]}